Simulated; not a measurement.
{"pair": "V–Ga", "atomic_numbers": [23, 31], "series": ["Short-range repulsion between V and another atom", "Short-range repulsion between Ga and another atom"], "about": "The energy of two neutral atoms as they're pushed together, over that of the separate atoms in the same method. It sets how an ion scatters and slows in plasma etching, sputtering and implantation. Each value is that of the lowest electronic state found with the nuclei at rest. A real collision can be too fast to stay in that state, and can eject electrons, and in a solid the neighbours change the last few eV.", "method": "All-electron calculations in PySCF, spin-unrestricted, with scalar relativity (spin-free X2C), Gaussian nuclei, density fitting and no spin–orbit coupling. The basis is Dyall's uncontracted all-electron triple-zeta one, to which we added even-tempered diffuse functions, and d and f functions in its gaps. It has no counterpoise correction. Of the functionals, r²SCAN is the main one, and only ωB97M-V has a term for dispersion.", "search": "At each distance r²SCAN searched the spins and the numbers of filled σ, π, δ and φ orbitals, in the like double-zeta basis, with real orbitals and the symmetry C2v. It moved one electron at a time, tried the neighbouring distances' configurations and orbitals, and tried opposite spins on the two atoms. The other methods ranked up to twelve of its configurations within 2 eV of its lowest, in that basis. Its own lowest few and each of theirs were then run in the triple-zeta basis, where each method gives its lowest. They all start from r²SCAN's orbitals, so they can miss a state that it puts higher or lacks, as where Hartree–Fock would part the two spins further, or slide into another of the same symmetry. No solution's stability was tested, so one may be a saddle point, and too high. For each free atom, up to eight within 2 eV were run in every method. A d-block atom was also run from every high-spin filling of its s and d orbitals, and of their hybrids. Under about 100 eV, Hartree–Fock then made a like search of its own for the pair, and gives the lower of its two results. MP2 and CCSD(T) weren't run on that search's states.", "correlated_methods": "CCSD(T) is unrestricted MP2 in the triple-zeta basis, plus the difference between CCSD(T) and MP2 in the double-zeta one, without its highest empty orbitals. For the pair it's the lowest over the configurations that are lowest in r²SCAN, ωB97M-V or MP2. A run with an amplitude over 0.6 has broken down, and isn't counted, for the pair or for an atom. CCSD(T) also needs the same Hartree–Fock determinant in both bases. So under 100 eV it isn't given where a jump in the difference between their MP2 correlation energies suggests otherwise, as at about 0.2% of points. MP2 and CCSD(T) correlate the outer 34 of the 54 electrons, and are given only at distances where a gap still lies between those and the rest. In MP2 tests of four heavy pairs that freeze shallow shells, that raised the repulsion by up to 4% at 20 to 110 eV, and by up to 16% at a few eV.", "formulas": "ZBL, Kr–C and Molière aren't calculations of this pair. They're the general screened Coulomb formulas that simulators of sputtering and implantation use, with the last two on Firsov's screening length, as in SDTrimSP's manual (Mutzke et al., report IPP 2019-02).", "numerical_checks": "A sample of 89 pairs was searched again, about twice as widely. Atoms with open d shells are the hardest to search, and there is one such atom in 39 of those pairs, and two in 14. Of the sample's 1845 distances, the second search was over 0.05 eV lower at 5 (at worst by 0.08 eV, for Mg–La at 2.2 Å, or 4% of its energy of 2.11 eV), and the first at 4 (at worst by 0.12 eV, for Br–Zr at 2 Å, or 7.1% of its energy of -1.67 eV). At 24 test geometries of 12 pairs, a much finer grid, exact integrals on the same density, and dropping fewer nearly dependent functions each moved r²SCAN's repulsion by at most 0.004 eV, and at most 0.7%.", "lab_check": "This sort of pair hasn't been checked against measurements, which we have only for pairs of noble gases. Pairs of noble gases missed our check against 26 curves of 14 pairs, which were fitted to the scattering of fast beams between 1954 and 1974, and mostly come from one review (Leonas, Sov. Phys. Usp. 15, 266 (1973)). At the middles of those curves, from 0.4 to 78 eV, r²SCAN's closest approach is off by a mean 5.4% (the mark was 5%, the signed mean is +3.7% and the worst 13%), CCSD(T)'s by 5.4% and the ZBL formula's by 9.7%. In its changes between pairs, of a mean 0.61 Å, r²SCAN is off by 21% (the mark was a third), with the right sign in 219 of the 222 over 0.1 Å.", "doubts": ["CCSD(T) puts the free V atom's configuration that is lowest in r²SCAN 0.3 eV over another. So the two methods' curves end in unlike atoms, and r²SCAN's last few eV are less sure, as are the formulas' errors against them.", "Some of these results are doubtful; see the notes after them."], "free_atoms_in_r²SCAN": {"V": {"spin": 5, "highest_filled_level_eV": -2.8, "spin_in_other_methods": {"ωB97M-V": 3, "Hartree–Fock": 3, "CCSD(T)": 3}}, "Ga": {"spin": 1, "highest_filled_level_eV": -3.18}}, "energies_eV": [{"distance_Å": 0.25, "r²SCAN": 7731.8, "LDA": 7714.3, "PBE0": 7728.1, "ωB97M-V": 7732.3, "Hartree–Fock": 7737.3, "MP2": 7734.9, "CCSD(T)": 7735.0, "ZBL": 7800.9, "Kr–C": 7849.7, "Molière": 7792.1}, {"distance_Å": 0.3, "r²SCAN": 5007.4, "LDA": 4992.9, "PBE0": 5004.9, "ωB97M-V": 5008.2, "Hartree–Fock": 5013.6, "MP2": 5009.9, "CCSD(T)": 5010.1, "ZBL": 5087.7, "Kr–C": 5171.6, "Molière": 5294.3}, {"distance_Å": 0.35, "r²SCAN": 3430.0, "LDA": 3417.5, "PBE0": 3427.9, "ωB97M-V": 3430.9, "Hartree–Fock": 3435.5, "MP2": 3432.3, "CCSD(T)": 3432.5, "ZBL": 3461.3, "Kr–C": 3546.4, "Molière": 3765.7}, {"distance_Å": 0.4, "r²SCAN": 2443.8, "LDA": 2433.1, "PBE0": 2442.6, "ωB97M-V": 2445.0, "Hartree–Fock": 2451.9, "MP2": 2446.8, "CCSD(T)": 2447.3, "ZBL": 2433.9, "Kr–C": 2507.1, "Molière": 2767.1}, {"distance_Å": 0.45, "r²SCAN": 1700.6, "LDA": 1692.5, "PBE0": 1699.2, "ωB97M-V": 1701.2, "Hartree–Fock": 1703.6, "MP2": 1701.3, "CCSD(T)": 1701.4, "ZBL": 1757.6, "Kr–C": 1816.0, "Molière": 2082.1}, {"distance_Å": 0.5, "r²SCAN": 1199.9, "LDA": 1193.4, "PBE0": 1199.1, "ωB97M-V": 1200.7, "Hartree–Fock": 1202.6, "MP2": 1200.3, "CCSD(T)": 1200.4, "ZBL": 1297.2, "Kr–C": 1342.1, "Molière": 1594.5}, {"distance_Å": 0.6, "r²SCAN": 640.9, "LDA": 636.1, "PBE0": 640.6, "ωB97M-V": 641.7, "Hartree–Fock": 643.5, "MP2": 640.5, "CCSD(T)": 641.2, "ZBL": 743.9, "Kr–C": 769.6, "Molière": 970.6}, {"distance_Å": 0.7, "r²SCAN": 374.0, "LDA": 370.3, "PBE0": 374.0, "ωB97M-V": 374.8, "Hartree–Fock": 377.7, "MP2": 373.6, "CCSD(T)": 374.5, "ZBL": 449.4, "Kr–C": 464.4, "Molière": 611.2}, {"distance_Å": 0.8, "r²SCAN": 232.5, "LDA": 229.2, "PBE0": 232.7, "ωB97M-V": 233.3, "Hartree–Fock": 237.3, "MP2": 232.1, "CCSD(T)": 233.3, "ZBL": 282.2, "Kr–C": 291.3, "Molière": 393.9}, {"distance_Å": 0.9, "r²SCAN": 148.4, "LDA": 145.6, "PBE0": 149.0, "ωB97M-V": 149.4, "Hartree–Fock": 154.2, "MP2": 148.3, "CCSD(T)": 149.8, "ZBL": 182.6, "Kr–C": 188.2, "Molière": 258.1}, {"distance_Å": 1.0, "r²SCAN": 94.47, "LDA": 91.71, "PBE0": 95.19, "ωB97M-V": 95.51, "Hartree–Fock": 100.8, "MP2": 94.42, "CCSD(T)": 95.88, "ZBL": 121.0, "Kr–C": 124.4, "Molière": 171.3}, {"distance_Å": 1.1, "r²SCAN": 59.9, "LDA": 57.4, "PBE0": 60.6, "ωB97M-V": 60.8, "Hartree–Fock": 65.65, "MP2": 59.64, "CCSD(T)": 61.13, "ZBL": 81.89, "Kr–C": 83.71, "Molière": 114.8}, {"distance_Å": 1.2, "r²SCAN": 38.35, "LDA": 36.1, "PBE0": 39.0, "ωB97M-V": 39.1, "Hartree–Fock": 43.51, "MP2": 38.03, "CCSD(T)": 39.38, "ZBL": 56.41, "Kr–C": 57.11, "Molière": 77.63}, {"distance_Å": 1.3, "r²SCAN": 24.91, "LDA": 22.88, "PBE0": 25.5, "ωB97M-V": 25.55, "Hartree–Fock": 29.54, "MP2": 24.55, "CCSD(T)": 25.78, "ZBL": 39.5, "Kr–C": 39.39, "Molière": 52.86}, {"distance_Å": 1.4, "r²SCAN": 16.2, "LDA": 14.51, "PBE0": 16.95, "ωB97M-V": 16.97, "Hartree–Fock": 20.2, "MP2": 16.01, "CCSD(T)": 17.16, "ZBL": 28.06, "Kr–C": 27.41, "Molière": 36.2}, {"distance_Å": 1.5, "r²SCAN": 10.39, "LDA": 8.835, "PBE0": 11.04, "ωB97M-V": 11.08, "Hartree–Fock": 13.87, "MP2": 10.48, "CCSD(T)": 11.11, "ZBL": 20.22, "Kr–C": 19.21, "Molière": 24.92}, {"distance_Å": 1.6, "r²SCAN": 6.615, "LDA": 5.174, "PBE0": 7.072, "ωB97M-V": 7.197, "Hartree–Fock": 9.596, "MP2": 5.381, "CCSD(T)": 7.184, "ZBL": 14.75, "Kr–C": 13.54, "Molière": 17.23}, {"distance_Å": 1.8, "r²SCAN": 1.772, "LDA": 0.804, "PBE0": 2.185, "ωB97M-V": 2.521, "Hartree–Fock": 4.575, "MP2": 2.266, "CCSD(T)": 2.532, "ZBL": 8.116, "Kr–C": 6.82, "Molière": 8.333}, {"distance_Å": 2.0, "r²SCAN": -0.492, "LDA": -1.346, "PBE0": -0.097, "ωB97M-V": 0.267, "Hartree–Fock": 2.101, "MP2": 0.263, "CCSD(T)": 0.249, "ZBL": 4.644, "Kr–C": 3.485, "Molière": 4.08}, {"distance_Å": 2.2, "r²SCAN": -1.437, "LDA": -2.201, "PBE0": -1.039, "ωB97M-V": -0.661, "Hartree–Fock": 0.938, "MP2": -0.522, "CCSD(T)": -0.704, "ZBL": 2.743, "Kr–C": 1.801, "Molière": 2.018}], "closest_approach": {"about": "The turning point of a head-on collision with that energy in the centre-of-mass frame, by interpolating each method's energies.", "values": [{"energy_eV": 1, "distance_Å": {"r²SCAN": 1.852, "LDA": 1.787, "PBE0": 1.883, "ωB97M-V": 1.915, "Hartree–Fock": 2.184, "MP2": 1.907, "CCSD(T)": 1.914, "ZBL": 2.612, "Kr–C": 2.38, "Molière": 2.402}, "formulas'_errors_in_%_of_r²SCAN's_distance": {"ZBL": 41.0, "Kr–C": 28.5, "Molière": 29.7}, "of_the_methods_but_Hartree–Fock": {"spread_in_%_of_r²SCAN's_distance": 6.9, "against_ZBL": "all stop the atoms closer together"}}, {"energy_eV": 3, "distance_Å": {"r²SCAN": 1.734, "LDA": 1.682, "PBE0": 1.754, "ωB97M-V": 1.772, "Hartree–Fock": 1.909, "MP2": 1.741, "CCSD(T)": 1.772, "ZBL": 2.165, "Kr–C": 2.045, "Molière": 2.087}, "formulas'_errors_in_%_of_r²SCAN's_distance": {"ZBL": 24.9, "Kr–C": 18.0, "Molière": 20.4}, "of_the_methods_but_Hartree–Fock": {"spread_in_%_of_r²SCAN's_distance": 5.2, "against_ZBL": "all stop the atoms closer together"}}, {"energy_eV": 10, "distance_Å": {"r²SCAN": 1.509, "LDA": 1.476, "PBE0": 1.523, "ωB97M-V": 1.524, "Hartree–Fock": 1.589, "MP2": 1.509, "CCSD(T)": 1.524, "ZBL": 1.728, "Kr–C": 1.688, "Molière": 1.749}, "formulas'_errors_in_%_of_r²SCAN's_distance": {"ZBL": 14.6, "Kr–C": 11.9, "Molière": 16.0}, "of_the_methods_but_Hartree–Fock": {"spread_in_%_of_r²SCAN's_distance": 3.2, "against_ZBL": "all stop the atoms closer together"}}, {"energy_eV": 30, "distance_Å": {"r²SCAN": 1.257, "LDA": 1.24, "PBE0": 1.261, "ωB97M-V": 1.262, "Hartree–Fock": 1.296, "MP2": 1.254, "CCSD(T)": 1.264, "ZBL": 1.38, "Kr–C": 1.375, "Molière": 1.45}, "formulas'_errors_in_%_of_r²SCAN's_distance": {"ZBL": 9.8, "Kr–C": 9.4, "Molière": 15.4}, "of_the_methods_but_Hartree–Fock": {"spread_in_%_of_r²SCAN's_distance": 1.9, "against_ZBL": "all stop the atoms closer together"}}, {"energy_eV": 100, "distance_Å": {"r²SCAN": 0.987, "LDA": 0.981, "PBE0": 0.989, "ωB97M-V": 0.99, "Hartree–Fock": 1.002, "MP2": 0.987, "CCSD(T)": 0.991, "ZBL": 1.048, "Kr–C": 1.055, "Molière": 1.135}, "formulas'_errors_in_%_of_r²SCAN's_distance": {"ZBL": 6.2, "Kr–C": 6.8, "Molière": 15.0}, "of_the_methods_but_Hartree–Fock": {"spread_in_%_of_r²SCAN's_distance": 0.9, "against_ZBL": "all stop the atoms closer together"}}, {"energy_eV": 300, "distance_Å": {"r²SCAN": 0.745, "LDA": 0.743, "PBE0": 0.745, "ωB97M-V": 0.746, "Hartree–Fock": 0.748, "MP2": 0.745, "CCSD(T)": 0.746, "ZBL": 0.786, "Kr–C": 0.793, "Molière": 0.864}, "formulas'_errors_in_%_of_r²SCAN's_distance": {"ZBL": 5.5, "Kr–C": 6.5, "Molière": 15.9}, "of_the_methods_but_Hartree–Fock": {"spread_in_%_of_r²SCAN's_distance": 0.4, "against_ZBL": "all stop the atoms closer together"}}, {"energy_eV": 1000, "distance_Å": {"r²SCAN": 0.528, "LDA": 0.527, "PBE0": 0.527, "ωB97M-V": 0.528, "Hartree–Fock": 0.528, "MP2": 0.528, "CCSD(T)": 0.528, "ZBL": 0.545, "Kr–C": 0.552, "Molière": 0.594}, "formulas'_errors_in_%_of_r²SCAN's_distance": {"ZBL": 3.4, "Kr–C": 4.6, "Molière": 12.6}, "of_the_methods_but_Hartree–Fock": {"spread_in_%_of_r²SCAN's_distance": 0.2, "against_ZBL": "all stop the atoms closer together"}}, {"energy_eV": 3000, "distance_Å": {"r²SCAN": 0.3696, "LDA": 0.369, "PBE0": 0.3695, "ωB97M-V": 0.3696, "Hartree–Fock": 0.3699, "MP2": 0.3697, "CCSD(T)": 0.3697, "ZBL": 0.3698, "Kr–C": 0.3736, "Molière": 0.3865}, "formulas'_errors_in_%_of_r²SCAN's_distance": {"ZBL": 0.1, "Kr–C": 1.1, "Molière": 4.6}, "of_the_methods_but_Hartree–Fock": {"spread_in_%_of_r²SCAN's_distance": 0.2, "against_ZBL": "all stop the atoms closer together"}}]}, "momentum_transfer_cross_section": {"about": "The classical scattering integral of 1 − cos θ over the impact area, at that energy in the centre-of-mass frame, by our own quadrature. A calculated curve counts only where it's positive, so the pair's attraction is left out. The nuclear stopping is the energy that the moving atom loses to one at rest, integrated over the impact area, and so is that area times half its loss in a head-on collision. It's for the elements' mean masses, and leaves out electronic stopping.", "values": [{"energy_eV": 100, "area_Å²": {"r²SCAN": 3.58, "LDA": 3.53, "PBE0": 3.6, "ωB97M-V": 3.6, "MP2": 3.57, "CCSD(T)": 3.61, "ZBL": 4.09, "Kr–C": 4.13, "Molière": 4.72}, "formulas'_errors_in_%_of_r²SCAN's_area": {"ZBL": 14.2, "Kr–C": 15.3, "Molière": 31.8}, "nuclear_stopping": {"V on Ga": {"energy_in_the_laboratory_eV": 173, "eV_Å²": {"r²SCAN": 302.0, "ZBL": 345.0}}, "Ga on V": {"energy_in_the_laboratory_eV": 237, "eV_Å²": {"r²SCAN": 414.0, "ZBL": 473.0}}}}, {"energy_eV": 300, "area_Å²": {"r²SCAN": 2.15, "LDA": 2.13, "PBE0": 2.15, "ωB97M-V": 2.15, "MP2": 2.15, "CCSD(T)": 2.15, "ZBL": 2.38, "Kr–C": 2.42, "Molière": 2.85}, "formulas'_errors_in_%_of_r²SCAN's_area": {"ZBL": 10.7, "Kr–C": 12.7, "Molière": 32.8}, "nuclear_stopping": {"V on Ga": {"energy_in_the_laboratory_eV": 519, "eV_Å²": {"r²SCAN": 544.0, "ZBL": 602.0}}, "Ga on V": {"energy_in_the_laboratory_eV": 711, "eV_Å²": {"r²SCAN": 744.0, "ZBL": 823.0}}}}, {"energy_eV": 1000, "area_Å²": {"r²SCAN": 1.09, "LDA": 1.09, "PBE0": 1.09, "ωB97M-V": 1.09, "MP2": 1.09, "CCSD(T)": 1.09, "ZBL": 1.19, "Kr–C": 1.22, "Molière": 1.44}, "formulas'_errors_in_%_of_r²SCAN's_area": {"ZBL": 9.3, "Kr–C": 11.7, "Molière": 31.7}, "nuclear_stopping": {"V on Ga": {"energy_in_the_laboratory_eV": 1731, "eV_Å²": {"r²SCAN": 923.0, "ZBL": 1010.0}}, "Ga on V": {"energy_in_the_laboratory_eV": 2369, "eV_Å²": {"r²SCAN": 1260.0, "ZBL": 1380.0}}}}, {"energy_eV": 3000, "area_Å²": {"r²SCAN": 0.564, "LDA": 0.563, "PBE0": 0.564, "ωB97M-V": 0.564, "MP2": 0.564, "CCSD(T)": 0.564, "ZBL": 0.577, "Kr–C": 0.59, "Molière": 0.66}, "formulas'_errors_in_%_of_r²SCAN's_area": {"ZBL": 2.3, "Kr–C": 4.6, "Molière": 17.1}, "nuclear_stopping": {"V on Ga": {"energy_in_the_laboratory_eV": 5192, "eV_Å²": {"r²SCAN": 1430.0, "ZBL": 1460.0}}, "Ga on V": {"energy_in_the_laboratory_eV": 7106, "eV_Å²": {"r²SCAN": 1960.0, "ZBL": 2000.0}}}}]}, "electronic_states": {"about": "In r²SCAN. The screening is the energy as a share of the bare nuclei's repulsion. The spin is the excess of electrons with one spin over those with the other, or 2S. Where S² is well over S(S + 1), the determinant mixes several spin states, and its spin needn't be the true ground state's. Other methods' spins are given where their lowest configuration's differs. A dipole is positive if the second atom's end is. The next configuration's energy is over the lowest's, and is given only where one that was run lies within 1 eV. It has to differ in its numbers of σ, π, δ or φ electrons, or of doubly filled orbitals.", "values": [{"distance_Å": 0.25, "screening": 0.188, "electrons": "22 σ, 24 π, 8 δ", "spin": 2, "S²": 2.0, "highest_filled_level_eV": -5.62, "dipole_D": 0.14, "spin_in_other_methods": {"LDA": 0}, "next_configuration_eV": 0.62, "starts_tried": 12}, {"distance_Å": 0.3, "screening": 0.146, "electrons": "23 σ, 24 π, 7 δ", "spin": 2, "S²": 2.01, "highest_filled_level_eV": -5.89, "dipole_D": -0.57, "starts_tried": 15}, {"distance_Å": 0.35, "screening": 0.117, "electrons": "23 σ, 24 π, 7 δ", "spin": 2, "S²": 2.01, "highest_filled_level_eV": -5.21, "dipole_D": -2.03, "spin_in_other_methods": {"MP2": 0}, "next_configuration_eV": 0.62, "starts_tried": 16}, {"distance_Å": 0.4, "screening": 0.0952, "electrons": "23 σ, 24 π, 7 δ", "spin": 2, "S²": 2.01, "highest_filled_level_eV": -5.76, "dipole_D": -3.38, "starts_tried": 20}, {"distance_Å": 0.45, "screening": 0.0745, "electrons": "24 σ, 24 π, 6 δ", "spin": 2, "S²": 2.01, "highest_filled_level_eV": -5.03, "dipole_D": -3.86, "starts_tried": 25}, {"distance_Å": 0.5, "screening": 0.0584, "electrons": "24 σ, 23 π, 7 δ", "spin": 2, "S²": 2.01, "highest_filled_level_eV": -3.86, "dipole_D": -3.21, "next_configuration_eV": 0.76, "starts_tried": 23}, {"distance_Å": 0.6, "screening": 0.0375, "electrons": "24 σ, 22 π, 8 δ", "spin": 2, "S²": 2.02, "highest_filled_level_eV": -2.83, "dipole_D": -2.51, "next_configuration_eV": 0.27, "starts_tried": 18}, {"distance_Å": 0.7, "screening": 0.0255, "electrons": "24 σ, 22 π, 8 δ", "spin": 2, "S²": 2.02, "highest_filled_level_eV": -3.39, "dipole_D": -3.22, "next_configuration_eV": 0.9, "starts_tried": 17}, {"distance_Å": 0.8, "screening": 0.0181, "electrons": "24 σ, 22 π, 8 δ", "spin": 2, "S²": 2.02, "highest_filled_level_eV": -3.34, "dipole_D": -3.76, "next_configuration_eV": 0.58, "starts_tried": 18}, {"distance_Å": 0.9, "screening": 0.013, "electrons": "24 σ, 23 π, 7 δ", "spin": 2, "S²": 2.01, "highest_filled_level_eV": -3.56, "dipole_D": -5.38, "spin_in_other_methods": {"Hartree–Fock": 4}, "next_configuration_eV": 0.41, "starts_tried": 26}, {"distance_Å": 1.0, "screening": 0.0092, "electrons": "24 σ, 24 π, 6 δ", "spin": 2, "S²": 2.1, "highest_filled_level_eV": -3.88, "dipole_D": -5.76, "spin_in_other_methods": {"MP2": 0}, "next_configuration_eV": 0.51, "starts_tried": 19}, {"distance_Å": 1.1, "screening": 0.00642, "electrons": "24 σ, 24 π, 6 δ", "spin": 2, "S²": 2.13, "highest_filled_level_eV": -3.86, "dipole_D": -5.37, "spin_in_other_methods": {"MP2": 0}, "next_configuration_eV": 0.83, "starts_tried": 18}, {"distance_Å": 1.2, "screening": 0.00448, "electrons": "24 σ, 24 π, 6 δ", "spin": 2, "S²": 2.14, "highest_filled_level_eV": -3.82, "dipole_D": -5.06, "spin_in_other_methods": {"MP2": 0}, "next_configuration_eV": 0.67, "starts_tried": 19}, {"distance_Å": 1.3, "screening": 0.00315, "electrons": "24 σ, 24 π, 6 δ", "spin": 2, "S²": 2.16, "highest_filled_level_eV": -3.44, "dipole_D": -4.84, "spin_in_other_methods": {"MP2": 0}, "next_configuration_eV": 0.28, "starts_tried": 24}, {"distance_Å": 1.4, "screening": 0.00221, "electrons": "25 σ, 24 π, 5 δ", "spin": 2, "S²": 2.08, "highest_filled_level_eV": -3.94, "dipole_D": -2.82, "spin_in_other_methods": {"Hartree–Fock": 6, "MP2": 0}, "next_configuration_eV": 0.23, "starts_tried": 21}, {"distance_Å": 1.5, "screening": 0.00152, "electrons": "25 σ, 24 π, 5 δ", "spin": 2, "S²": 2.12, "highest_filled_level_eV": -3.94, "dipole_D": -3.08, "spin_in_other_methods": {"Hartree–Fock": 6, "MP2": 0}, "next_configuration_eV": 0.3, "starts_tried": 22}, {"distance_Å": 1.6, "screening": 0.00103, "electrons": "26 σ, 22 π, 6 δ", "spin": 6, "S²": 12.0, "highest_filled_level_eV": -3.97, "dipole_D": -0.48, "spin_in_other_methods": {"LDA": 2, "ωB97M-V": 2, "MP2": 0, "CCSD(T)": 2}, "next_configuration_eV": 0.0, "starts_tried": 25}, {"distance_Å": 1.8, "screening": 0.000311, "electrons": "26 σ, 22 π, 6 δ", "spin": 6, "S²": 12.0, "highest_filled_level_eV": -3.73, "dipole_D": -1.12, "next_configuration_eV": 0.24, "starts_tried": 23}, {"distance_Å": 2.0, "screening": -9.59e-05, "electrons": "26 σ, 22 π, 6 δ", "spin": 6, "S²": 12.0, "highest_filled_level_eV": -3.56, "dipole_D": -1.57, "next_configuration_eV": 0.42, "starts_tried": 18}, {"distance_Å": 2.2, "screening": -0.000308, "electrons": "26 σ, 22 π, 6 δ", "spin": 6, "S²": 12.0, "highest_filled_level_eV": -3.46, "dipole_D": -1.84, "spin_in_other_methods": {"ωB97M-V": 4, "MP2": 4}, "next_configuration_eV": 0.53, "starts_tried": 20}]}, "convergence_with_the_basis": [{"distance_Å": 0.35, "r²SCAN_eV": {"double_zeta": 3480.6, "triple_zeta": 3430.0, "quadruple_zeta": 3426.8}, "triple_over_quadruple_in_%": 0.1}, {"distance_Å": 0.8, "r²SCAN_eV": {"double_zeta": 236.9, "triple_zeta": 232.5, "quadruple_zeta": 232.0}, "triple_over_quadruple_in_%": 0.2}, {"distance_Å": 1.3, "r²SCAN_eV": {"double_zeta": 25.03, "triple_zeta": 24.91, "quadruple_zeta": 24.87}, "triple_over_quadruple_in_%": 0.2}, {"distance_Å": 1.8, "r²SCAN_eV": {"double_zeta": 1.707, "triple_zeta": 1.772, "quadruple_zeta": 1.77}, "triple_over_quadruple_in_%": 0.1}], "against_VASP": {"about": "How close VASP's PAW files can come. These are other runs than those above: r²SCAN without spin and with Fermi smearing of 0.3 eV, for the pair and its atoms, so that both codes treat spin and occupations alike. The values are free energies. VASP had its PBE-made files, a cubic box of 11 Å and the stated cutoff. Its error is against PySCF with all electrons, and includes those of its frozen cores, its overlapping spheres, its cutoff and its box, and that of PySCF's basis. The box's reached 3.5% in tests with Cs, at 3 eV. VASP's error is given as a percentage only where the all-electron repulsion is over 3 eV. A null is a run that didn't converge or finish, as VASP's may not where its spheres overlap far.", "values": [{"distance_Å": 0.9, "all_electrons_eV": 146.2, "VASP_eV": {"V and Ga at 400 eV": 47.67, "V_pv and Ga_d at 400 eV": 163.7, "V_sv_GW and Ga_sv_GW at 900 eV": 184.9}, "error_in_%": {"V and Ga at 400 eV": -67.4, "V_pv and Ga_d at 400 eV": 12.0, "V_sv_GW and Ga_sv_GW at 900 eV": 26.5}}, {"distance_Å": 1.0, "all_electrons_eV": 92.71, "VASP_eV": {"V and Ga at 400 eV": 32.81, "V_pv and Ga_d at 400 eV": 98.53, "V_sv_GW and Ga_sv_GW at 900 eV": 104.7}, "error_in_%": {"V and Ga at 400 eV": -64.6, "V_pv and Ga_d at 400 eV": 6.3, "V_sv_GW and Ga_sv_GW at 900 eV": 13.0}}, {"distance_Å": 1.1, "all_electrons_eV": 58.41, "VASP_eV": {"V and Ga at 400 eV": 22.93, "V_pv and Ga_d at 400 eV": 59.24, "V_sv_GW and Ga_sv_GW at 900 eV": 61.54}, "error_in_%": {"V and Ga at 400 eV": -60.7, "V_pv and Ga_d at 400 eV": 1.4, "V_sv_GW and Ga_sv_GW at 900 eV": 5.4}}, {"distance_Å": 1.2, "all_electrons_eV": 36.79, "VASP_eV": {"V and Ga at 400 eV": 16.1, "V_pv and Ga_d at 400 eV": 36.11, "V_sv_GW and Ga_sv_GW at 900 eV": 37.47}, "error_in_%": {"V and Ga at 400 eV": -56.2, "V_pv and Ga_d at 400 eV": -1.9, "V_sv_GW and Ga_sv_GW at 900 eV": 1.9}}, {"distance_Å": 1.3, "all_electrons_eV": 23.18, "VASP_eV": {"V and Ga at 400 eV": 11.12, "V_pv and Ga_d at 400 eV": 22.46, "V_sv_GW and Ga_sv_GW at 900 eV": 23.27}, "error_in_%": {"V and Ga at 400 eV": -52.0, "V_pv and Ga_d at 400 eV": -3.1, "V_sv_GW and Ga_sv_GW at 900 eV": 0.4}}, {"distance_Å": 1.4, "all_electrons_eV": 14.46, "VASP_eV": {"V and Ga at 400 eV": 7.503, "V_pv and Ga_d at 400 eV": 14.13, "V_sv_GW and Ga_sv_GW at 900 eV": 14.48}, "error_in_%": {"V and Ga at 400 eV": -48.1, "V_pv and Ga_d at 400 eV": -2.3, "V_sv_GW and Ga_sv_GW at 900 eV": 0.1}}, {"distance_Å": 1.5, "all_electrons_eV": 8.758, "VASP_eV": {"V and Ga at 400 eV": 4.869, "V_pv and Ga_d at 400 eV": 8.778, "V_sv_GW and Ga_sv_GW at 900 eV": 8.801}, "error_in_%": {"V and Ga at 400 eV": -44.4, "V_pv and Ga_d at 400 eV": 0.2, "V_sv_GW and Ga_sv_GW at 900 eV": 0.5}}, {"distance_Å": 1.6, "all_electrons_eV": 4.978, "VASP_eV": {"V and Ga at 400 eV": 2.917, "V_pv and Ga_d at 400 eV": 5.16, "V_sv_GW and Ga_sv_GW at 900 eV": 5.023}, "error_in_%": {"V and Ga at 400 eV": -41.4, "V_pv and Ga_d at 400 eV": 3.7, "V_sv_GW and Ga_sv_GW at 900 eV": 0.9}}, {"distance_Å": 1.8, "all_electrons_eV": 0.792, "VASP_eV": {"V and Ga at 400 eV": 0.285, "V_pv and Ga_d at 400 eV": 0.934, "V_sv_GW and Ga_sv_GW at 900 eV": 0.809}}, {"distance_Å": 2.0, "all_electrons_eV": -1.006, "VASP_eV": {"V and Ga at 400 eV": -1.149, "V_pv and Ga_d at 400 eV": -0.938, "V_sv_GW and Ga_sv_GW at 900 eV": -0.993}}, {"distance_Å": 2.2, "all_electrons_eV": -1.7, "VASP_eV": {"V and Ga at 400 eV": -1.748, "V_pv and Ga_d at 400 eV": -1.661, "V_sv_GW and Ga_sv_GW at 900 eV": -1.688}}]}, "notes_on_the_results": {"doubts": ["At 1.5 Å a coupled-cluster amplitude is over 0.25, so one determinant describes the pair poorly, and MP2 and CCSD(T) are less sure there.", "At 1.6 Å MP2 is over 1.5 eV and over 10% from CCSD(T), so its second order isn't enough there."]}, "run_times": ["a free atom's levels in PySCF, in r²SCAN and then Hartree–Fock, to choose its frozen core, 2 runs (1 atoms): 3 to 5 s each on 16 vCPUs (AMD EPYC).", "all-electron runs of a free atom in PySCF: a search of its configurations in r²SCAN, and then LDA, PBE0, ωB97M-V, Hartree–Fock, MP2 and CCSD(T), 2 runs (1 atoms): 21 to 179 s each on 16 vCPUs (AMD EPYC).", "all-electron runs of the pair at each distance in PySCF: a search of its configurations in r²SCAN, and then LDA, PBE0, ωB97M-V, Hartree–Fock, MP2 and CCSD(T) (2 atoms): 4,700 s on 32 vCPUs (Intel Xeon).", "a search of the pair's configurations, in all-electron Hartree–Fock in PySCF (2 atoms): 4,002 s on 16 vCPUs (AMD EPYC).", "all-electron runs of a free atom in PySCF, from each high-spin filling of its s and d orbitals: r²SCAN, LDA, PBE0, ωB97M-V, Hartree–Fock, MP2 and CCSD(T) (1 atoms): 87 s on 16 vCPUs (Intel Xeon).", "all-electron r²SCAN single points without spin in PySCF, of the pair and its atoms (2 atoms): 90 s on 16 vCPUs (AMD EPYC)."]}